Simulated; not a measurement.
{"formula": "Cs2TlBi2", "space_group": "C2/c", "property": "plasma frequency and Fermi velocity", "method": {"name": "r²SCAN+rVV10", "program": "The DFT code and BoltzTraP2 26.3.1", "known_error": "In our tests on 28 metals, its plasma frequencies missed the measured ones by 13% in the median and were mostly too high, most of all in the magnets Fe and FeSn, at 1.7 and 2.6 times the measured."}, "notes": ["BoltzTraP2 interpolated the bands from 1037 irreducible k-points. The sums over the Fermi surface are at 300 K, without spin–orbit coupling. The plasma frequency is Drude's, unscreened. All electrons are taken to have one mean free path λ, which isn't calculated. Correlations that make electrons heavier are left out."], "values": {"plasma_frequency_eV": 1.74, "rms_fermi_velocity_1e5_m_per_s": 4.9, "resistivity_times_mean_free_path_1e-16_ohm_m2": 94.8, "lowest_plasma_frequency_eV": 1.12, "highest_plasma_frequency_eV": 2.44, "resistivity_times_mean_free_path_along_best_axis_1e-16_ohm_m2": 57.9, "resistivity_times_mean_free_path_along_worst_axis_1e-16_ohm_m2": 169}, "structure": {"cell": {"a": 12.366, "b": 7.837, "c": 9.386, "beta": 99.98}, "sites": [["Cs", "8f", 0.1516, 0.1374, 0.1306], ["Tl", "4e", 0, 0.551, 0.25], ["Bi", "8f", 0.1349, 0.3442, 0.509]], "relaxed_in": "r²SCAN+rVV10", "starting_structure": "a calculated one from the Alexandria database"}, "ground_state": {"method": "r²SCAN+rVV10", "program": "dft", "energy_above_hull_meV_per_atom": 51, "magnetic_order": "none"}, "notes_on_the_results": {"notes": ["The plasma frequency is 2.44 eV at 2° from a, 1.38 along b and 1.12 at 2° from the normal to the ab plane, with a root mean square of 1.74. On their own k-mesh, these sums have 0.22 states per eV and atom at the Fermi level.", "The resistivity times λ is 57.9 × 10⁻¹⁶ Ω m² at 3° from a, 118 along b and 169 at 3° from the normal to the ab plane, with a harmonic mean of 94.8."]}, "run_times": {"this_property": ["r²SCAN+rVV10 single point with band energies, 7 runs (10 atoms, 128 k-points): from 17 s (bands at 57 k-points) to 84 s (bands at 1,037 k-points) on 16 vCPUs (Intel Xeon), summing to 5.6 min.", "BoltzTraP2, band interpolation and Boltzmann transport, 4 runs (10 atoms, 4 bands): from 2 s (57 irreducible k-points) to 5 s (1,037 irreducible k-points) on 4 vCPUs (AMD EPYC), summing to 13 s.", "Together these used 90 vCPU-minutes."]}}